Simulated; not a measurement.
{"formula": "K5UO6", "space_group": "C2/m", "property": "refractive index and optical absorption", "method": {"name": "r²SCAN by independent particles, moved to HSE06's gap, without excitons, local fields, phonons or spin–orbit coupling", "program": "dft", "known_error": "We have no test on magnets, and in our tests on 54 other crystals with direct gaps over 1.2 eV, it missed the refractive index measured below the gap by 3% on average."}, "notes": ["Spin–orbit coupling, which is left out, narrows the band gap by an estimated 0.10 eV, and may move the onsets by as much.", "The onsets share the error of HSE06's gap. We have no test on such magnets, and in our tests on 44 magnetic insulators of 3d metals HSE06 missed the measured gap by 0.7 eV on average.", "The remaining notes are on the crystal's structure and ground state.", "By the formula's charges, its anions' p bands have holes, which r²SCAN tends to spread too far. A real crystal would probably trap those, on single anions or between two, and so have a wider gap.", "r²SCAN can choose the wrong magnetic order, or give one to a crystal that really has none."], "values": {"refractive_index_at_long_wavelengths": 1.99, "electronic_permittivity": 3.97, "refractive_index_at_589_nm": 1.96, "refractive_index_at_589_nm_by_polarisation": {"along b": 1.79, "at 4° from a": 1.81, "nearly perpendicular to the ab plane": 2.28}, "birefringence_at_long_wavelengths": 0.022, "birefringence_at_589_nm": 0.489, "abbe_number": null, "onset_of_direct_absorption_at_1_per_μm_eV": 1.27, "onset_above_band_gap_eV": 0.14, "onset_of_direct_absorption_at_10_per_μm_eV": 1.34, "direct_absorption_at_589_nm_per_μm": 0, "efficiency_of_an_ideal_solar_cell_0.5_μm_thick_by_direct_absorption_percent": 17.0}, "structure": {"cell": {"a": 6.481, "b": 11.09, "c": 6.465, "beta": 110.1}, "sites": [["K", "2a", 0, 0, 0], ["K", "4g", 0, 0.329, 0], ["K", "4h", 0, 0.1659, 0.5], ["U", "2d", 0, 0.5, 0.5], ["O", "4i", 0.3151, 0, 0.7018], ["O", "8j", 0.1972, 0.3703, 0.7066]], "relaxed_in": "r²SCAN", "starting_structure": "a calculated one from the Alexandria database"}, "ground_state": {"method": "r²SCAN", "program": "dft", "energy_above_hull_meV_per_atom": 40, "magnetic_order": "antiferromagnetic", "kind_of_order_is_decided_in_this_method": false}, "notes_on_the_results": {"notes": ["Every transition is moved up by 0.79 eV, which makes the least direct gap 1.13 eV, as in HSE06. That is also its band gap, to within 0.02 eV.", "The transition across r²SCAN's least direct gap is forbidden or nearly so: its Kane energy 2|p|²/m is under 0.01 eV. No transition at that point up to 3.0 eV higher has a mean Kane energy of 1 eV.", "Some polarisation reaches 1 per μm at 1.14 eV, and at 1.31 eV all of them do, a spread of 0.17 eV. The first polarisation lies at 39° from c and the last perpendicular to the ab plane, 17° apart. In between, the strongest absorption falls back to 0.38 per μm, at 1.24 eV.", "Up to 8 eV, the mean ε₂, smoothed by 0.1 eV, has 6 peaks, of which the lowest in energy and the most prominent are 3.1 at 1.4 eV, 5.0 at 3.6 eV, 4.1 at 4.8 eV and 4.7 at 7.0 eV.", "The mean index rises by 0.3670 from 656 to 486 nm, for an Abbe number of 2.6, which doesn't count, since the crystal absorbs at or near those wavelengths.", "The mean indices, the absorption, its onsets and the efficiency are from n and k averaged over the three principal polarisations, whose permittivities are the eigenvalues of the complex tensor. The electronic permittivity is the mean of those eigenvalues in the static limit, and so needn't be the mean index squared.", "Sunlight (AM1.5G) offers 43.7 mA/cm² above the band gap of 1.12 eV, of which a film 500 nm thick on a mirror, with no reflection at its front, absorbs 22.8. With only the radiative loss of a perfect absorber with that gap, a film's efficiency would be 17.0%. That is as uncertain as the absorption near the edge.", "The shift exceeds the gap that it corrects, so the strength of the absorption near the edge is uncertain. Where that absorption is strong, the index is uncertain too, even at long wavelengths. In a magnet one shift for all transitions is crude, and those within an ion's own shell, which colour many such crystals, are missing. If p, d or f levels of uranium form a band edge, spin–orbit coupling mixes them, which can brighten a weak or forbidden transition, though not one that parity forbids, and can shrink the spread between polarisations. r²SCAN misplaces the f levels of uranium, so the transitions from or to them are unreliable.", "The remaining notes are on the crystal's structure and ground state.", "The magnetic order is undecided, since the lowest states are too close to rank with confidence. Each spin is spread over several atoms or lies between them. The spin density's absolute value adds up to 1.22 μB per formula unit, and the moments within atomic spheres, without their signs, to 0.88. The state that counts as parallel spins has a net moment of 1.00 μB per formula unit."]}, "run_times": {"this_property": ["HSE06 single point with band energies (24 atoms, 24 k-points, bands at 6 k-points, spin-polarised): 18 min on 16 vCPUs (Intel Xeon).", "r²SCAN single point with independent-particle optics, 2 runs (24 atoms, 96 k-points, spin-polarised): 2.2 min (1 k-point for the optics, 53 empty bands) and 64 min (110 empty bands, k·p interpolation between the k-points) on 4 vCPUs (Intel Xeon).", "Together these used 9.3 vCPU-hours."]}}